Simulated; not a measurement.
{"formula": "Fr2PdH6", "space_group": "Fm-3m", "property": "refractive index and optical absorption", "method": {"name": "r²SCAN by independent particles, moved to HSE06's gap, without excitons, local fields, phonons or spin–orbit coupling", "program": "dft", "known_error": "In our tests on 54 crystals with direct gaps over 1.2 eV, it missed the refractive index measured below the gap by 3% on average, while Abbe numbers were about a quarter too high, and absorption near the edge was often only half the measured."}, "notes": ["The onsets share the error of HSE06's gap. In our tests on nine compounds of Pd, Pt or Ir without moments, none an oxide, fluoride or chloride, HSE06 missed the measured gap by 0.3 eV on average, either way.", "The remaining notes are on the crystal's structure and ground state.", "Nearly all the compounds of Fr from which the hull is built are copies of like elements' compounds, so a missing competing phase is likelier than usual.", "The gap in r²SCAN is typically 20 to 30% too narrow, by our tests."], "caution": "Some of these results are doubtful; see the notes after them.", "structure": {"cell": {"a": 9.179}, "sites": [["Fr", "8c", 0.25, 0.25, 0.25], ["Pd", "4a", 0, 0, 0], ["H", "24e", 0.1776, 0, 0]], "relaxed_in": "r²SCAN", "starting_structure": "a guess, made by putting other elements into another crystal's structure, with its cell estimated from like compounds, by learned potentials and a fit to DFT's volumes"}, "values": {"refractive_index_at_long_wavelengths": 1.77, "electronic_permittivity": 3.14, "refractive_index_at_589_nm": 1.82, "abbe_number": 21, "onset_of_direct_absorption_at_1_per_μm_eV": 4.4, "onset_above_band_gap_eV": 0.01, "onset_of_direct_absorption_at_10_per_μm_eV": 4.84, "direct_absorption_at_589_nm_per_μm": 0, "efficiency_of_an_ideal_solar_cell_0.5_μm_thick_by_direct_absorption_percent": 0.0}, "ground_state": {"method": "r²SCAN", "program": "dft", "energy_above_hull_meV_per_atom": 0, "magnetic_order": "none"}, "notes_on_the_results": {"notes": ["Every transition is moved up by 0.62 eV, which makes the least direct gap 4.39 eV, as in HSE06. That is also its band gap.", "The transition across r²SCAN's least direct gap, at X, is weak: its Kane energy 2|p|²/m is 0.52 eV, as a mean over polarisations. That is summed over the 2 transitions within about 0.03 eV of the lowest. The first transition at that point whose mean Kane energy is 1 eV or more lies 0.75 eV higher.", "Up to 11 eV, the mean ε₂, smoothed by 0.1 eV, has 5 peaks, of which the lowest in energy and the most prominent are 4.2 at 5.2 eV, 9.6 at 5.7 eV, 2.5 at 6.9 eV and 2.5 at 9.2 eV.", "Spin–orbit coupling, which is left out, narrows the least direct gap by 0.11 eV, and may move the onsets by as much."]}, "run_times": {"this_property": ["HSE06 single point with band energies, 2 runs (9 atoms, 3×3×3 k-mesh): 7 s (bands at 1 k-point) and 15 s (bands at 3 k-points) on 16 vCPUs (Intel Xeon).", "r²SCAN single point with independent-particle optics, 2 runs (9 atoms, 5×5×5 k-mesh): 13 s (1 k-point for the optics, 25 empty bands) and 72 s (42 empty bands, k·p interpolation between the k-points) on 4 vCPUs (Intel Xeon).", "Together these used 12 vCPU-minutes."]}}